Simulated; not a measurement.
{"formula": "KCrP2Se3S4", "space_group": "C2", "property": "effective masses", "method": {"name": "r²SCAN+rVV10 without spin–orbit coupling or phonons, as the bare bands' conductivity masses, averaged over each edge's carriers at 300 K", "program": "The DFT code and BoltzTraP2 26.3.1"}, "notes": ["A carrier's mass is the harmonic mean over directions.", "The distance to the next band is the least at one k-point, among the states within 0.1 eV of the edge.", "The moments are held in their order, which a real crystal may have lost at 300 K. Another order, even of nearly the same energy, can halve or double a heavy mass.", "Values are capped at 50 mₑ. A heavier mass is only rough, and the interpolation's noise can make it far too light.", "The remaining notes are on the crystal's structure and ground state.", "Without a U, the gap in r²SCAN+rVV10 of a compound with moments on an open d shell can be several times too narrow.", "r²SCAN+rVV10 can choose the wrong magnetic order, or give one to a crystal that really has none."], "caution": "Some of these results are doubtful; see the notes after them.", "values": {"electron_mass_mₑ": 3.5, "electron_masses_by_direction_mₑ": {"along b": 1.4, "at 5° from [10−1]": 13, "at 23° from [101]": 16}, "electron_density_of_states_mass_mₑ": 5.7, "effective_density_of_conduction_states_at_300_K_per_cm3": 3.4e+20, "distance_to_the_next_conduction_band_of_its_spin_eV": 0.0, "hole_mass_mₑ": 1.4, "hole_masses_by_direction_mₑ": {"along [101]": 0.48, "along b": 37, "at 18° from [10−1]": "over 50"}, "hole_density_of_states_mass_mₑ": 5.5, "effective_density_of_valence_states_at_300_K_per_cm3": 3.3e+20, "distance_to_the_next_valence_band_of_its_spin_eV": 0.14}, "structure": {"cell": {"a": 8.846, "b": 9.703, "c": 6.462, "beta": 95.63}, "sites": [["K", "2a", 0, 0, 0], ["Cr", "2b", 0, 0.3693, 0.5], ["P", "4c", 0.2041, 0.7114, 0.5812], ["Se", "2b", 0, 0.8538, 0.5], ["Se", "4c", 0.1601, 0.3427, 0.1975], ["S", "4c", 0.1459, 0.5359, 0.7196], ["S", "4c", 0.1719, 0.1975, 0.6648]], "relaxed_in": "r²SCAN+rVV10", "starting_structure": "a calculated one from the Open Quantum Materials Database"}, "ground_state": {"method": "r²SCAN+rVV10", "program": "dft", "energy_above_hull_meV_per_atom": 5, "magnetic_order": "antiferromagnetic"}, "notes_on_the_results": {"notes": ["Holes: 0.48 mₑ along [101], 36.6 along b and 120 at 18° from [10−1], with a harmonic mean of 1.42. Their density-of-states mass, with all bands and valleys, is 5.54 mₑ. At the edge's own wavevector, the next band of its spin lies 0.38 eV lower. Among the states within 0.1 eV of the edge, that vertical distance falls to about 0.14 eV.", "The magnetic cell is twice as large as the crystal's primitive cell. That folds the bands, so the next band can be the same one, brought from another wavevector."], "on_the_method": {"known_error": "We have no test on magnets or on bands as narrow as its electrons', whose masses depend strongly on the functional, and whose real carriers often hop as small polarons."}}, "run_times": {"this_property": ["r²SCAN+rVV10 single point with band energies, 5 runs (22 atoms, 72 k-points, spin-polarised): from 53 s (bands at 38 k-points) to 8.8 min (bands at 320 k-points) on 16 vCPUs (Intel Xeon), summing to 24 min.", "BoltzTraP2, band interpolation and Boltzmann transport (22 atoms, 16 bands, 514 irreducible k-points): 10 s on 4 vCPUs (AMD EPYC).", "Together these used 6.3 vCPU-hours."]}}